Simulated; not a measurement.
{"formula": "Ga2HfCl6", "space_group": "P-31m", "property": "Bader charges", "method": {"name": "r²SCAN+rVV10, with Bader's analysis of the density", "program": "our DFT code", "known_error": "In our tests on over 100 crystals, our DFT code's and VASP's mean charges of an element differed by 0.01 e in the median, and by about 0.3 e at most, in perchlorates, where our DFT code's match a calculation with all the electrons."}, "notes": ["A Bader charge is not an oxidation state: in a salt it's usually smaller, and in an alloy it also counts how the atoms share the space.", "Our own script averages the atoms' charges, and gives any maximum of the density on a bond between two like atoms of a non-metal or metalloid to those atoms.", "The values leave out spin–orbit coupling.", "The remaining notes are on the crystal's structure and ground state.", "The gap of a halide in r²SCAN+rVV10 is typically 25 to 35% too narrow, by our tests."], "structure": {"cell": {"a": 7.176, "c": 5.833}, "sites": [["Ga", "2c", "1/3", "2/3", 0], ["Hf", "1a", 0, 0, 0], ["Cl", "6k", 0.2813, 0, 0.2407]], "relaxed_in": "r²SCAN+rVV10", "starting_structure": "a calculated one, made by putting other elements into a structure from the Materials Project or the Crystallography Open Database and relaxing it with the learned potential PET-OMat"}, "values": {"mean_charges_e": {"Ga": 0.78, "Hf": 2.46, "Cl": -0.67}, "mean_basin_volumes_Å3": {"Ga": 23.5, "Hf": 11.6, "Cl": 31.7}}, "ground_state": {"method": "r²SCAN+rVV10", "program": "our DFT code", "energy_above_hull_meV_per_atom": 78, "magnetic_order": "none"}, "notes_on_the_results": {"notes": ["The basins leave out 4% of the cell, where the density is under 0.001 electrons per bohr³.", "The remaining notes are on the crystal's structure and ground state.", "Another structure of this formula, one from Alexandria in space group P2_1/c, lies 40 meV per atom below the crystal."]}, "run_times": {"this_property": ["Our DFT code, r²SCAN+rVV10 single point with Bader charges (9 atoms, 162 k-points): 25 s on 4 vCPUs (Intel Xeon)."]}}